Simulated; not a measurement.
{"formula": "La2B3C2", "space_group": "Cmmm", "property": "Bader charges", "method": {"name": "r²SCAN, with Bader's analysis of the density", "program": "our DFT code", "known_error": "In our tests on over 100 crystals, our DFT code's and VASP's mean charges of an element differed by 0.01 e in the median, and by about 0.3 e at most, in perchlorates, where our DFT code's match a calculation with all the electrons."}, "notes": ["Sites are numbered by element in the order of the structure's list, and are given only where an element's atoms differ by 0.05 e or more.", "A Bader charge is not an oxidation state: in a salt it's usually smaller, and in an alloy it also counts how the atoms share the space.", "Our own script averages the atoms' charges, and gives any maximum of the density on a bond between two like atoms of a non-metal or metalloid to those atoms.", "Electrons between the atoms, as in an electride, count as an atom's unless the density has a maximum there."], "caution": "The crystal's structure or ground state is in some doubt; see the notes after the results.", "values": {"mean_charges_e": {"La": 1.54, "B": 0.7, "C": -2.59}, "charges_of_unlike_sites_e": {"B1": 1.69, "B2": 0.21}, "mean_basin_volumes_Å3": {"La": 20.6, "B": 7.9, "C": 16.8}}, "structure": {"cell": {"a": 3.577, "b": 13.728, "c": 4.012}, "sites": [["La", "4i", 0, 0.131, 0], ["B", "2c", 0.5, 0, 0.5], ["B", "4j", 0, 0.2841, 0.5], ["C", "4j", 0, 0.3952, 0.5]], "relaxed_in": "r²SCAN", "starting_structure": "a calculated one, made by putting other elements into a structure from the Materials Project or the Crystallography Open Database and relaxing it with the learned potential PET-OMat"}, "ground_state": {"method": "r²SCAN", "program": "our DFT code", "energy_above_hull_meV_per_atom": 45, "magnetic_order": "none"}, "notes_on_the_results": {"notes": ["The remaining notes are on the crystal's structure and ground state.", "Another structure of this formula, one from Alexandria in space group P2/m, lies 9 meV per atom below the crystal."]}, "run_times": {"this_property": ["Our DFT code, r²SCAN single point with Bader charges (7 atoms, 900 k-points): 17 s on 4 vCPUs (AMD EPYC)."]}}